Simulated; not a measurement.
{"molecule": "TaF5(PMe3)", "what": "The cross section and rate for the ionisation of pentafluoro(trimethylphosphine)tantalum by electrons, with its polarisability, in the gas", "formula": "C3H9F5PTa", "ligands": {"PMe3": "trimethylphosphine"}, "about": "Each species is calculated as one molecule in vacuum, in its lowest form found. Molecules are chosen to fill series, and some have never been made.", "series": ["The ions of TaF5L (L neutral), in the gas"], "method": {"structure": "The lowest form found of the neutral, a singlet, from starts that the learned potential OrbMol-v2 proposed. It was relaxed in ωB97X-D3(BJ), in PySCF.", "cross_section": "The binary-encounter-Bethe (BEB) model of Kim and Rudd (Phys. Rev. A 50, 3954), a formula with no fitted constant, on the binding and kinetic energies of Hartree–Fock orbitals from PySCF 2.15.1. Those are in def2-TZVP. The level with the largest share (96%) of the orbital that ωB97X-D3(BJ)'s ion lacks is moved to ωB97M-V's vertical ionisation energy, as is any that lies above that, and the others keep Hartree–Fock's energies, which are often too deep. The rates depend strongly on those levels, so they're rougher than the peak. It's the total over all the ions that a collision gives, but leaves out excitation followed by autoionisation. Orbitals of like energies are listed together. Atoms beyond Ne have that basis uncontracted, and SBKJC core potentials, after Huo and Kim (Chem. Phys. Lett. 319, 576). Ionisation from those cores is left out.", "on_G₀W₀'s_levels": "The same sum, on ωB97X-D3(BJ)'s orbitals in that basis, with their binding energies from PySCF's G₀W₀ (density-fitted, by analytic continuation), and with no level moved. Each estimates a band of the photoelectron spectrum, without spin–orbit coupling, though beyond about 20 eV a real band often breaks up into satellites. Levels that DFT puts deeper than 40 eV only keep DFT's energies, and are marked so. A level's make-up is Löwdin's, in the free atoms' orbitals.", "dipole_and_polarisability": "ωB97M-V without its VV10 term, in PySCF, with all electrons in x2c-TZVPPall and diffuse functions. The polarisability is the electronic part alone, from the dipole in small static fields."}, "checks_against_measurements": ["On 1 measured peak cross section of a transition metal's compound, BEB on Hartree–Fock's levels is off by 0.30 Å² (2.0%), but that is too few to judge. BEB on G₀W₀'s levels is off by 9.7%.", "The rates, and the cross sections away from the peak, aren't checked.", "On 23 measured first photoelectron bands of transition metals' compounds (mostly closed shells), G₀W₀ is off by a mean of 0.25 eV (2.6%) and at most 0.7 eV, which passes the limit of 5% that was set beforehand. Their deeper levels aren't checked.", "On 16 measured polarisabilities (of hydrides, halides, three metallocenes and OsO4), ωB97M-V is off by a mean of 0.31 Å³ (3.6%), which passes the limit of 6% that was set beforehand, as do its trends. It had no case like this one, so this counts as unchecked."], "vertical_ionisation_energy_eV": {"ωB97M-V": 10.31, "PBE0-D3(BJ)": 10.08, "r²SCAN-D4": 9.85, "B2GP-PLYP-D3(BJ)": 10.25}, "Hartree–Fock_orbitals_[binding_eV,kinetic_eV,electrons]": [[11.5, 31.1, 2, "moved to the ionisation energy"], [13.9, 29.4, 4], [15.6, 28.3, 2], [16.1, 31.2, 4], [16.4, 88.7, 2], [16.8, 48.5, 4], [17.0, 79.5, 6], [17.1, 58.8, 4], [17.1, 67.0, 2], [17.5, 81.5, 4], [17.9, 56.6, 2], [18.6, 72.7, 6], [19.0, 70.9, 2], [19.6, 77.9, 4], [21.0, 24.9, 2], [26.6, 33.6, 4], [29.2, 24.5, 2], [41.6, 107.0, 6], [42.5, 103.9, 4], [53.6, 47.9, 6], [92.3, 36.3, 2], [306.4, 435.9, 6], [715.0, 1013.4, 10]], "BEB_cross_section_Å²": {"12 eV": 0.214, "15 eV": 0.717, "20 eV": 3.26, "30 eV": 9.3, "50 eV": 15.4, "70 eV": 17.6, "100 eV": 18.2, "200 eV": 15.8, "500 eV": 10.0, "1000 eV": 6.25}, "its_peak": {"eV": 97, "Å²": 18.2}, "BEB_rate_coefficient_for_Maxwellian_electrons_m³_per_s": {"kT = 2 eV": {"value": 1.4e-16, "with_the_methods'_highest_and_lowest_ionisation_energies": [1.4e-16, 1.7e-16]}, "kT = 3 eV": {"value": 1.4e-15, "with_the_methods'_highest_and_lowest_ionisation_energies": [1.4e-15, 1.6e-15]}, "kT = 5 eV": {"value": 1.3e-14, "with_the_methods'_highest_and_lowest_ionisation_energies": [1.3e-14, 1.3e-14]}, "kT = 10 eV": {"value": 8.9e-14, "with_the_methods'_highest_and_lowest_ionisation_energies": [8.9e-14, 9.1e-14]}}, "on_G₀W₀'s_levels": {"G₀W₀_levels_[binding_eV,kinetic_eV,electrons,make-up]": [[10.6, 35.7, 2, "47% P 3p"], [13.0, 30.8, 4, "60% C 2p"], [13.8, 91.5, 2, "100% F 2p"], [14.3, 84.7, 10, "94% F 2p"], [14.7, 36.1, 2, "51% C 2p, 33% H 1s"], [14.9, 77.3, 6, "87% F 2p"], [15.2, 36.2, 4, "50% C 2p, 29% H 1s"], [15.7, 37.7, 4, "44% C 2p, 22% H 1s"], [16.0, 67.7, 2, "66% F 2p"], [16.1, 56.9, 4, "56% F 2p"], [16.3, 67.1, 2, "76% F 2p, 21% Ta 5d"], [16.5, 55.4, 2, "52% F 2p, 22% C 2p"], [16.7, 61.1, 2, "57% F 2p"], [16.9, 78.2, 2, "80% F 2p"], [18.9, 24.4, 2, "35% C 2p, 25% P 3s"], [23.5, 34.5, 4, "52% C 2s, 35% H 1s"], [25.4, 24.1, 2, "40% C 2s, 25% P 3s"], [35.5, 109.1, 6, "93% F 2s"], [36.2, 104.7, 4, "85% F 2s"], [48.0, 46.9, 6, "94% Ta 5p", "DFT's"], [82.3, 36.6, 2, "98% Ta 5s", "DFT's"], [280.4, 435.5, 6, "99% C 1s", "DFT's"], [673.3, 1012.9, 10, "100% F 1s", "DFT's"]], "BEB_cross_section_Å²": {"12 eV": 0.158, "15 eV": 0.927, "20 eV": 5.13, "30 eV": 12.2, "50 eV": 19.0, "70 eV": 21.2, "100 eV": 21.7, "200 eV": 18.5, "500 eV": 11.6, "1000 eV": 7.2}, "its_peak": {"eV": 92, "Å²": 21.7}, "BEB_rate_coefficient_for_Maxwellian_electrons_m³_per_s": {"kT = 2 eV": 1.7e-16, "kT = 3 eV": 2e-15, "kT = 5 eV": 1.8e-14, "kT = 10 eV": 1.2e-13}, "agreement": "Its first level, at 10.56 eV, is 2% above ωB97M-V's vertical ionisation energy. Its peak is 19% above that on Hartree–Fock's levels, and its rate at kT = 3 eV is 40% above theirs."}, "in_ωB97M-V": {"dipole_moment_D": 6.4, "mean_polarisability_Å³": 15.4}, "atoms_in_ωB97X-D3(BJ)_Å": "Ta 0.000 0.000 0.000; F 0.973 -1.588 0.224; F -0.627 0.185 1.776; F -1.665 -0.779 -0.466; F 0.360 0.267 -1.842; F 1.380 1.230 0.406; C -0.445 3.734 -0.390; P -1.429 2.214 -0.383; C -2.716 2.464 0.866; C -2.295 2.184 -1.973; H -1.072 4.619 -0.575; H 0.066 3.834 0.578; H 0.324 3.655 -1.172; H -2.244 2.542 1.855; H -3.376 1.584 0.873; H -3.306 3.369 0.659; H -1.553 2.086 -2.779; H -2.950 1.302 -2.002; H -2.892 3.096 -2.123", "run_times": ["ωB97X-D3(BJ) relaxations of a neutral species, with its vibrations, and its single points in four functionals and with spin–orbit coupling, and its ions at that structure, its Hartree–Fock orbitals and its dipole in small fields, in PySCF (19 atoms): 1,211 s on 16 vCPUs (AMD EPYC).", "ωB97X-D3(BJ) single points of a neutral and its cation, with the neutral's Hartree–Fock orbitals and G0W0 levels, in PySCF (19 atoms): 261 s on 16 vCPUs (Intel Xeon)."]}